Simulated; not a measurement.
{"series": "Core levels after adsorption of water and the alcohols, ROH, on bare Si(100), with buckled dimers (p(2×2))", "what_changes": "the group R", "about": "These values are gathered from the members' own records, and the series may have further members that aren't given here. A pair of members is compared in the methods that have both. The methods disagree on it if two put it in opposite orders, each by more than any stated margin, and it's otherwise too close to tell if one is within that margin. Signs are counted likewise. A percentage is null where the mean size is within the margin. Agreement between methods doesn't show that they're right.", "quantities": [{"quantity": "O 1s binding energy from the clean face's vacuum level, in eV", "methods_and_checks": ["Plane-wave PAW DFT in VASP 6.6.1, as the difference of total energies with and without a core hole, corrected on a surface for the hole's periodic images. Each functional takes the same structure, which r²SCAN+rVV10 in our DFT code relaxed, mostly from a learned potential's proposal. Each element's binding energies are tied to one measured line, so the functionals' agreement on their size shows little, and it's their changes between members that test them. The runs have a frozen core, and on our test molecules r²SCAN's 2p shifts of Al, Si, P and S were on average 6 to 7% larger than all-electron PySCF's, by up to 0.6 eV, and some metals' were off by as large a share or more. A small shift whose initial- and final-state parts nearly cancel can be off by a larger one. A member with unlike atoms of an element gives the sort that its note names. Unless the quantity names an element, that atom can be of another element from one member to the next, as the one that binds comes first. Outside metals each face has its own zero, its vacuum level, so a change of binding energy between faces includes that of their potentials, and spectra wouldn't show it as it stands. Members can differ in their site and coverage, and their own records have the known errors."], "members": [{"member": "H2O", "note": "1s of O in H2O, bonded to 2 H, and to Si of the surface", "r²SCAN": 540.01, "HSE06": 540.0, "PBEsol": 539.79}, {"member": "MeOH", "note": "1s of O in MeOH, bonded to H and C, and to Si of the surface", "r²SCAN": 540.05, "HSE06": 540.04, "PBEsol": 539.92}, {"member": "EtOH", "note": "1s of O in EtOH, bonded to H and C, and to Si of the surface", "r²SCAN": 539.88, "HSE06": 539.87, "PBEsol": 539.78}, {"member": "iPrOH", "note": "1s of O in iPrOH, bonded to H and C, and to Si of the surface", "r²SCAN": 539.74, "HSE06": 539.72, "PBEsol": 539.64}, {"member": "phenol", "note": "1s of O in phenol, bonded to H and C", "r²SCAN": 538.63, "HSE06": 538.58, "PBEsol": 538.61}], "agreement": {"margin": 0.1, "all methods": {"on_each_member's_sign": {"agree": 5, "disagree": 0}, "on_each_pair's_order": {"agree": 8, "disagree": 0, "too_close_to_tell": 2}}, "HSE06 against r²SCAN": {"on_each_member's_sign": {"agree": 5, "disagree": 0}, "on_each_pair's_order": {"agree": 9, "disagree": 0, "too_close_to_tell": 1}, "mean_difference": -0.02, "mean_absolute_difference_as_percent_of_the_mean_size": 0.0, "mean_absolute_difference_in_changes_between_members_as_percent_of_their_mean_size": 2.9}, "PBEsol against r²SCAN": {"on_each_member's_sign": {"agree": 5, "disagree": 0}, "on_each_pair's_order": {"agree": 8, "disagree": 0, "too_close_to_tell": 2}, "mean_difference": -0.114, "mean_absolute_difference_as_percent_of_the_mean_size": 0.0, "mean_absolute_difference_in_changes_between_members_as_percent_of_their_mean_size": 13.8}}}, {"quantity": "shift of the named atom's line from the free molecule's, in eV", "methods_and_checks": ["Plane-wave PAW DFT in VASP 6.6.1, as the difference of total energies with and without a core hole, corrected on a surface for the hole's periodic images. Each functional takes the same structure, which r²SCAN+rVV10 in our DFT code relaxed, mostly from a learned potential's proposal. Each element's binding energies are tied to one measured line, so the functionals' agreement on their size shows little, and it's their changes between members that test them. The runs have a frozen core, and on our test molecules r²SCAN's 2p shifts of Al, Si, P and S were on average 6 to 7% larger than all-electron PySCF's, by up to 0.6 eV, and some metals' were off by as large a share or more. A small shift whose initial- and final-state parts nearly cancel can be off by a larger one. A member with unlike atoms of an element gives the sort that its note names. Unless the quantity names an element, that atom can be of another element from one member to the next, as the one that binds comes first. Outside metals each face has its own zero, its vacuum level, so a change of binding energy between faces includes that of their potentials, and spectra wouldn't show it as it stands. Members can differ in their site and coverage, and their own records have the known errors."], "members": [{"member": "H2O", "note": "1s of O in H2O, bonded to 2 H, and to Si of the surface; counted from free H2O's O bonded to 2 H", "r²SCAN": 0.11, "HSE06": 0.1, "PBEsol": -0.11}, {"member": "MeOH", "note": "1s of O in MeOH, bonded to H and C, and to Si of the surface; counted from free MeOH's O bonded to H and C", "r²SCAN": 0.95, "HSE06": 0.95, "PBEsol": 0.74}, {"member": "EtOH", "note": "1s of O in EtOH, bonded to H and C, and to Si of the surface; counted from free EtOH's O bonded to H and C", "r²SCAN": 1.12, "HSE06": 1.11, "PBEsol": 0.95}, {"member": "iPrOH", "note": "1s of O in iPrOH, bonded to H and C, and to Si of the surface; counted from free iPrOH's O bonded to H and C", "r²SCAN": 1.24, "HSE06": 1.23, "PBEsol": 1.08}, {"member": "phenol", "note": "1s of C in phenol, bonded to H and 2 C, and to Si of the surface; counted from free phenol's C bonded to H and 2 C (the weighted mean of 5 such atoms, at 290.24 eV in r²SCAN, which lie from 290.04 to 290.39)", "r²SCAN": -0.88, "HSE06": -0.91, "PBEsol": -0.88}], "agreement": {"margin": 0.1, "all methods": {"on_each_member's_sign": {"agree": 4, "disagree": 1}, "on_each_pair's_order": {"agree": 10, "disagree": 0}}, "HSE06 against r²SCAN": {"on_each_member's_sign": {"agree": 4, "disagree": 0, "too_close_to_tell": 1}, "on_each_pair's_order": {"agree": 10, "disagree": 0}, "mean_difference": -0.012, "mean_absolute_difference_as_percent_of_the_mean_size": 1.4, "mean_absolute_difference_in_changes_between_members_as_percent_of_their_mean_size": 1.1}, "PBEsol against r²SCAN": {"on_each_member's_sign": {"agree": 4, "disagree": 1}, "on_each_pair's_order": {"agree": 10, "disagree": 0}, "mean_difference": -0.152, "mean_absolute_difference_as_percent_of_the_mean_size": 17.7, "mean_absolute_difference_in_changes_between_members_as_percent_of_their_mean_size": 9.3}}}, {"quantity": "shift from the substrate's own line, of a surface atom that the species has changed, in eV", "methods_and_checks": ["Plane-wave PAW DFT in VASP 6.6.1, as the difference of total energies with and without a core hole, corrected on a surface for the hole's periodic images. Each functional takes the same structure, which r²SCAN+rVV10 in our DFT code relaxed, mostly from a learned potential's proposal. Each element's binding energies are tied to one measured line, so the functionals' agreement on their size shows little, and it's their changes between members that test them. The runs have a frozen core, and on our test molecules r²SCAN's 2p shifts of Al, Si, P and S were on average 6 to 7% larger than all-electron PySCF's, by up to 0.6 eV, and some metals' were off by as large a share or more. A small shift whose initial- and final-state parts nearly cancel can be off by a larger one. A member with unlike atoms of an element gives the sort that its note names. Unless the quantity names an element, that atom can be of another element from one member to the next, as the one that binds comes first. Outside metals each face has its own zero, its vacuum level, so a change of binding energy between faces includes that of their potentials, and spectra wouldn't show it as it stands. Members can differ in their site and coverage, and their own records have the known errors."], "members": [{"member": "H2O", "note": "2p3/2 of surface Si bonded to 3 Si, and to O of the species", "r²SCAN": 0.98, "HSE06": 1.02, "PBEsol": 0.9}, {"member": "MeOH", "note": "2p3/2 of surface Si bonded to 3 Si, and to O of the species", "r²SCAN": 0.97, "HSE06": 1.01, "PBEsol": 0.9}, {"member": "EtOH", "note": "2p3/2 of surface Si bonded to 3 Si, and to O of the species", "r²SCAN": 0.97, "HSE06": 1.0, "PBEsol": 0.89}, {"member": "iPrOH", "note": "2p3/2 of surface Si bonded to 3 Si, and to O of the species", "r²SCAN": 1.0, "HSE06": 1.02, "PBEsol": 0.92}, {"member": "phenol", "note": "2p3/2 of surface Si bonded to 3 Si, and to C of the species", "r²SCAN": -0.06, "HSE06": -0.04, "PBEsol": -0.04}], "agreement": {"margin": 0.1, "all methods": {"on_each_member's_sign": {"agree": 4, "disagree": 0, "too_close_to_tell": 1}, "on_each_pair's_order": {"agree": 4, "disagree": 0, "too_close_to_tell": 6}}, "HSE06 against r²SCAN": {"on_each_member's_sign": {"agree": 4, "disagree": 0, "too_close_to_tell": 1}, "on_each_pair's_order": {"agree": 4, "disagree": 0, "too_close_to_tell": 6}, "mean_difference": 0.03, "mean_absolute_difference_as_percent_of_the_mean_size": 3.8, "mean_absolute_difference_in_changes_between_members_as_percent_of_their_mean_size": 2.8}, "PBEsol against r²SCAN": {"on_each_member's_sign": {"agree": 4, "disagree": 0, "too_close_to_tell": 1}, "on_each_pair's_order": {"agree": 4, "disagree": 0, "too_close_to_tell": 6}, "mean_difference": -0.058, "mean_absolute_difference_as_percent_of_the_mean_size": 8.3, "mean_absolute_difference_in_changes_between_members_as_percent_of_their_mean_size": 9.9}}}, {"quantity": "C 1s binding energy from the clean face's vacuum level, in eV", "methods_and_checks": ["Plane-wave PAW DFT in VASP 6.6.1, as the difference of total energies with and without a core hole, corrected on a surface for the hole's periodic images. Each functional takes the same structure, which r²SCAN+rVV10 in our DFT code relaxed, mostly from a learned potential's proposal. Each element's binding energies are tied to one measured line, so the functionals' agreement on their size shows little, and it's their changes between members that test them. The runs have a frozen core, and on our test molecules r²SCAN's 2p shifts of Al, Si, P and S were on average 6 to 7% larger than all-electron PySCF's, by up to 0.6 eV, and some metals' were off by as large a share or more. A small shift whose initial- and final-state parts nearly cancel can be off by a larger one. A member with unlike atoms of an element gives the sort that its note names. Unless the quantity names an element, that atom can be of another element from one member to the next, as the one that binds comes first. Outside metals each face has its own zero, its vacuum level, so a change of binding energy between faces includes that of their potentials, and spectra wouldn't show it as it stands. Members can differ in their site and coverage, and their own records have the known errors."], "members": [{"member": "MeOH", "note": "1s of C in MeOH, bonded to 3 H and O; its own record has a doubt. Its energy was slow to settle, probably as electrons drifted into a level that the hole pulls down, so every functional's value may include some or all of that transfer.", "HSE06": 292.39, "PBEsol": 292.08}, {"member": "EtOH", "note": "1s of C in EtOH, bonded to 2 H, O and C; its own record has a doubt. Its energy was slow to settle, probably as electrons drifted into a level that the hole pulls down, so every functional's value may include some or all of that transfer.", "PBEsol": 292.16}, {"member": "iPrOH", "note": "1s of C in iPrOH, bonded to H, O and 2 C; its own record has a doubt. Its energy was slow to settle, probably as electrons drifted into a level that the hole pulls down, so every functional's value may include some or all of that transfer.", "HSE06": 292.52, "PBEsol": 292.29}, {"member": "phenol", "note": "1s of C in phenol, bonded to H and 2 C, and to Si of the surface", "r²SCAN": 289.36, "HSE06": 289.39, "PBEsol": 289.44}]}]}